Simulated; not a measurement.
{"material": "amorphous LaTaO₄ on monolayer MoSe₂", "family": "amorphous insulators on monolayer channels", "design": {"channel": "MoSe2", "host": "La", "guest": "Ta", "share": 0.5, "nitrogen": 0}, "what": "one periodic stack of amorphous LaTaO₄ and monolayer MoSe₂, with two interfaces", "formula": "La19Mo12Ta19H8O80Se24", "method": "A stack is periodic, with one perfect trigonal prismatic sheet of 12 formula units between the two faces of a film of the insulator. The film was melted and quenched alone by the learned potential PET-MAD, with every mass set to 25 u, and four hydrogens on each face, which extra anions balance (two H₂O in an oxide). Restraints kept it within 21 Å, the anions apart, and each hydrogen on an anion near its face. That potential, with D3's dispersion, laid the sheet on the film and set the stack's height. Then r²SCAN+rVV10 relaxed its atoms for up to about eight steps at Γ, and r²SCAN at one other k-point lined up the sheet and the film's middle by the potentials at their atoms. The insulator's edges are medians over 6 cells of the glass alone, which PET-MAD quenched and r²SCAN relaxed. They are from PBE0 with 1/ε∞ of exact exchange, in one snapshot of PET-MAD's zero-point and 300 K vibrations. The sheet is cut from the 2H crystal, as r²SCAN+rVV10 relaxes that. Its edges are the free sheet's in HSE06, each moved as spin–orbit coupling moves r²SCAN's. The code is our DFT code, but for the crystal, the spin–orbit shifts and the glass's ε∞, which are VASP's.", "check_against_measurements": {"summary": "This method failed its check, against 20 barriers for holes by photoemission on MoS₂ and WS₂ of one or more layers. A change of insulator was 1.31 eV off (root mean square), where 0.5 was allowed and predicting no change gives 1.28. The values were 1.0 eV off, and the worst, one each of TiO₂ and ZnO, 2.5 eV. Three changes of channel on silica were 0.95 eV off, against 0.57. Six conduction edges by internal photoemission were from 0.4 eV too low to 1.4 eV too high. These figures are from before hydrogen was tethered to the anions in the melt. The channel's gap, which the barrier for electrons subtracts, is unchecked, as are the density, the permittivity and the bonds.", "properties": {}}, "caveats": ["The barriers rest on the dipoles of the film's faces, which the potential and the assumed amount of hydrogen set, and the standard errors leave that out. The potential feels no long-range field, and nothing keeps a film unpolarised. So a stack's barriers are for the film's middle, between faces whose own can differ by 2 eV. An insulator that is grown on a sheet may meet it quite differently, and its screening of the sheet's gap isn't included.", "A stack has a gap if r²SCAN gives it over 0.3 eV at its one k-point. The others are averaged in, and the mean is unsound if they are the majority.", "By our own rule, a cell is partly crystallised if its cations' strongest Bragg peak is over half a perfect crystal's. Glassy ones have 0.15 to 0.4 of it, and some lie between.", "The hybrid's gaps of these glasses can miss those of real films by about 2 eV either way. Silica's is 9.9 eV against a measured 8.9 (Afanas'ev and Stesmans, 2000).", "The quick quench leaves defects in some films, such as molecules of water, or silicon with under four anions."], "this_stack": {"electron_barrier_ev": 1.808, "hole_barrier_ev": 2.193, "r2scan_gap_at_one_k_point_ev": 1.992}, "mean_of_all_stacks": {"electron_barrier_ev": 2.312, "hole_barrier_ev": 1.686, "percent_with_a_gap": 100.0}, "partly_crystallised": false, "strongest_bragg_peak_of_the_cations": 0.331, "closest_pair_across_without_hydrogen": {"atoms": "Se–O", "angstrom": 2.91}, "hydrogens_on_no_anion": 0, "oxygens_with_two_or_more_hydrogens": 1, "quench_ps": 15.0, "structure_from_learned_potential": {"lattice_angstrom": [[11.46, 0.0, 0.0], [-5.73, 9.924, 0.0], [0.0, 0.0, 28.37]], "sites_fractional": [["Mo", 0.1686, 0.666, 0.0498], ["Se", 0.8352, 0.3315, 0.9911], ["Se", 0.8362, 0.3315, 0.1079], ["Mo", 0.3352, 0.9983, 0.0508], ["Se", 0.0012, 0.6656, 0.9918], ["Se", 0.0019, 0.6635, 0.1089], ["Mo", 0.168, 0.1648, 0.0508], ["Se", 0.835, 0.8308, 0.9926], ["Se", 0.8345, 0.8321, 0.1093], ["Mo", 0.3373, 0.5011, 0.0503], ["Se", 0.0026, 0.1638, 0.9916], ["Se", 0.0021, 0.1663, 0.1085], ["Mo", 0.5029, 0.8322, 0.0503], ["Se", 0.1698, 0.4996, 0.9915], ["Se", 0.1696, 0.4998, 0.1072], ["Mo", 0.5035, 0.3321, 0.051], ["Se", 0.1659, 0.9953, 0.9937], ["Se", 0.1682, 0.9984, 0.1091], ["Mo", 0.6688, 0.6654, 0.0509], ["Se", 0.3367, 0.3336, 0.9937], ["Se", 0.3358, 0.3328, 0.1088], ["Mo", 0.8355, 0.9982, 0.0504], ["Se", 0.504, 0.6667, 0.992], ["Se", 0.5022, 0.6662, 0.109], ["Mo", 0.6694, 0.1649, 0.0499], ["Se", 0.3363, 0.8331, 0.9919], ["Se", 0.3351, 0.8315, 0.1086], ["Mo", 0.8357, 0.4981, 0.0501], ["Se", 0.5016, 0.1649, 0.9923], ["Se", 0.503, 0.1649, 0.1088], ["Mo", 0.0, 0.8299, 0.0513], ["Se", 0.6686, 0.4987, 0.9924], ["Se", 0.67, 0.4987, 0.1089], ["Mo", 0.0022, 0.3316, 0.0494], ["Se", 0.6695, 0.998, 0.9919], ["Se", 0.6691, 0.9991, 0.1085], ["O", 0.2682, 0.0761, 0.2806], ["La", 0.9172, 0.9406, 0.6194], ["O", 0.8288, 0.2133, 0.6574], ["O", 0.4113, 0.127, 0.5533], ["La", 0.1878, 0.3837, 0.8133], ["Ta", 0.9772, 0.887, 0.4506], ["Ta", 0.4183, 0.0529, 0.6105], ["La", 0.4793, 0.0403, 0.7456], ["O", 0.4583, 0.1211, 0.4039], ["O", 0.1231, 0.1391, 0.3478], ["O", 0.7057, 0.1458, 0.7595], ["O", 0.3781, 0.5282, 0.5685], ["O", 0.4305, 0.6159, 0.4784], ["La", 0.3598, 0.2875, 0.682], ["O", 0.1373, 0.683, 0.3812], ["Ta", 0.047, 0.4117, 0.4445], ["O", 0.472, 0.8033, 0.7237], ["O", 0.1865, 0.5976, 0.6949], ["Ta", 0.2453, 0.2166, 0.2999], ["Ta", 0.7517, 0.2917, 0.6257], ["O", 0.6774, 0.6541, 0.4358], ["O", 0.3527, 0.7857, 0.423], ["O", 0.0531, 0.0704, 0.6852], ["O", 0.0323, 0.4797, 0.8356], ["Ta", 0.6942, 0.1001, 0.523], ["Ta", 0.0762, 0.3877, 0.2726], ["O", 0.0279, 0.7333, 0.8515], ["O", 0.2859, 0.4193, 0.7276], ["O", 0.2874, 0.0667, 0.6447], ["O", 0.7136, 0.4615, 0.831], ["O", 0.6, 0.5565, 0.5436], ["O", 0.5177, 0.2089, 0.8063], ["O", 0.8102, 0.1262, 0.8679], ["Ta", 0.3049, 0.6578, 0.3643], ["Ta", 0.1283, 0.9595, 0.7098], ["O", 0.4657, 0.6401, 0.6661], ["O", 0.8344, 0.3264, 0.563], ["Ta", 0.5512, 0.6069, 0.606], ["O", 0.9052, 0.4428, 0.4764], ["Ta", 0.5569, 0.8496, 0.6617], ["La", 0.7917, 0.2845, 0.823], ["La", 0.6103, 0.8075, 0.4328], ["O", 0.2802, 0.8849, 0.4969], ["O", 0.3156, 0.8625, 0.5982], ["O", 0.6364, 0.586, 0.7692], ["O", 0.4698, 0.6577, 0.3731], ["La", 0.7449, 0.5745, 0.696], ["O", 0.6935, 0.0816, 0.3929], ["O", 0.9617, 0.4829, 0.2773], ["O", 0.7388, 0.9282, 0.6721], ["O", 0.5593, 0.357, 0.7272], ["O", 0.0266, 0.2347, 0.4442], ["O", 0.7444, 0.6059, 0.3366], ["O", 0.0603, 0.9103, 0.7699], ["O", 0.9442, 0.2349, 0.2987], ["O", 0.874, 0.8949, 0.8738], ["O", 0.8703, 0.9244, 0.4109], ["O", 0.4032, 0.3395, 0.327], ["O", 0.9774, 0.2505, 0.7895], ["O", 0.2899, 0.6119, 0.7843], ["O", 0.0351, 0.7852, 0.3184], ["O", 0.6979, 0.3771, 0.3891], ["O", 0.1016, 0.1583, 0.8485], ["La", 0.5475, 0.4851, 0.3833], ["O", 0.2806, 0.1549, 0.9048], ["O", 0.9758, 0.7127, 0.4435], ["O", 0.2101, 0.848, 0.7062], ["O", 0.0932, 0.0585, 0.4816], ["O", 0.9981, 0.8259, 0.6609], ["O", 0.1411, 0.6126, 0.4862], ["O", 0.3159, 0.9208, 0.8013], ["O", 0.5099, 0.9836, 0.6607], ["O", 0.5667, 0.2282, 0.6407], ["Ta", 0.333, 0.6028, 0.7215], ["O", 0.5822, 0.9291, 0.5013], ["O", 0.0629, 0.1372, 0.5749], ["Ta", 0.9084, 0.05, 0.8434], ["La", 0.7717, 0.5715, 0.4898], ["Ta", 0.4288, 0.4748, 0.5089], ["O", 0.7322, 0.7123, 0.6236], ["La", 0.3539, 0.7347, 0.5407], ["La", 0.3346, 0.1224, 0.4793], ["Ta", 0.9928, 0.494, 0.5399], ["O", 0.4991, 0.3883, 0.4677], ["O", 0.2918, 0.1136, 0.7366], ["La", 0.9176, 0.5547, 0.3522], ["La", 0.9245, 0.1401, 0.3726], ["O", 0.3556, 0.8043, 0.3249], ["Ta", 0.0664, 0.1979, 0.5156], ["O", 0.1435, 0.5791, 0.5809], ["O", 0.9122, 0.6365, 0.7497], ["O", 0.9314, 0.6102, 0.5537], ["O", 0.8443, 0.9612, 0.7858], ["O", 0.545, 0.7907, 0.5967], ["La", 0.1037, 0.6994, 0.6413], ["Ta", 0.1854, 0.7702, 0.4469], ["O", 0.1901, 0.3114, 0.2576], ["La", 0.2587, 0.9318, 0.3411], ["La", 0.2703, 0.0863, 0.8215], ["La", 0.1339, 0.7107, 0.7819], ["La", 0.8785, 0.1209, 0.7255], ["La", 0.8351, 0.7281, 0.8125], ["O", 0.1718, 0.9321, 0.4229], ["O", 0.2085, 0.5014, 0.4127], ["Ta", 0.6406, 0.2036, 0.4123], ["O", 0.1944, 0.5161, 0.3176], ["O", 0.2648, 0.3009, 0.5092], ["O", 0.0721, 0.3718, 0.516], ["O", 0.0463, 0.4052, 0.2069], ["O", 0.3847, 0.3509, 0.8161], ["Ta", 0.5576, 0.3968, 0.7933], ["O", 0.9322, 0.3584, 0.3917], ["O", 0.8418, 0.4677, 0.648], ["O", 0.6522, 0.2037, 0.4792], ["O", 0.8744, 0.8179, 0.5033], ["O", 0.5301, 0.4594, 0.6388], ["O", 0.6254, 0.0945, 0.5819], ["O", 0.8587, 0.1055, 0.5195], ["H", 0.0056, 0.8124, 0.291], ["H", 0.7857, 0.7025, 0.3355], ["H", 0.0757, 0.367, 0.1826], ["H", 0.9198, 0.4803, 0.2476], ["H", 0.0325, 0.5386, 0.8601], ["H", 0.0406, 0.7648, 0.8835], ["H", 0.2039, 0.169, 0.8989], ["H", 0.3384, 0.2213, 0.9277]]}, "structure_after_r2scan": {"lattice_angstrom": [[11.46, 0.0, 0.0], [-5.73, 9.924, 0.0], [0.0, 0.0, 28.37]], "sites_fractional": [["Mo", 0.1494, 0.6678, 0.0408], ["Se", 0.8163, 0.3336, 0.9818], ["Se", 0.8176, 0.334, 0.0994], ["Mo", 0.3156, 0.0005, 0.0414], ["Se", 0.9823, 0.6678, 0.9825], ["Se", 0.9825, 0.6659, 0.0998], ["Mo", 0.1488, 0.1667, 0.0414], ["Se", 0.8152, 0.8326, 0.9829], ["Se", 0.8153, 0.834, 0.1003], ["Mo", 0.3171, 0.5028, 0.0416], ["Se", 0.9829, 0.166, 0.9821], ["Se", 0.9826, 0.1677, 0.0996], ["Mo", 0.4832, 0.8346, 0.0412], ["Se", 0.1506, 0.5016, 0.9821], ["Se", 0.1493, 0.5009, 0.0989], ["Mo", 0.4834, 0.3341, 0.0416], ["Se", 0.1461, 0.9975, 0.9836], ["Se", 0.149, 0.0003, 0.1002], ["Mo", 0.6492, 0.6672, 0.0417], ["Se", 0.316, 0.3369, 0.9843], ["Se", 0.3162, 0.3344, 0.1], ["Mo", 0.8161, 0.0002, 0.0411], ["Se", 0.4838, 0.6683, 0.9827], ["Se", 0.4831, 0.6685, 0.1002], ["Mo", 0.6509, 0.1671, 0.0412], ["Se", 0.3166, 0.835, 0.9824], ["Se", 0.3158, 0.8338, 0.0997], ["Mo", 0.8162, 0.5001, 0.0409], ["Se", 0.4846, 0.167, 0.9835], ["Se", 0.4836, 0.167, 0.0999], ["Mo", 0.9812, 0.8327, 0.0419], ["Se", 0.6491, 0.5007, 0.9827], ["Se", 0.6504, 0.5003, 0.0999], ["Mo", 0.9832, 0.3336, 0.0404], ["Se", 0.6501, 0.0002, 0.9823], ["Se", 0.65, 0.0007, 0.0998], ["O", 0.267, 0.081, 0.283], ["La", 0.9277, 0.932, 0.6227], ["O", 0.8314, 0.2114, 0.6629], ["O", 0.4086, 0.1172, 0.5584], ["La", 0.2038, 0.3795, 0.8184], ["Ta", 0.9718, 0.8846, 0.4505], ["Ta", 0.4177, 0.0416, 0.615], ["La", 0.4923, 0.0312, 0.7488], ["O", 0.4531, 0.1312, 0.4053], ["O", 0.1197, 0.1485, 0.3478], ["O", 0.7189, 0.1373, 0.7642], ["O", 0.3788, 0.5222, 0.5724], ["O", 0.4335, 0.6143, 0.4823], ["La", 0.3749, 0.2806, 0.6856], ["O", 0.1457, 0.6914, 0.3823], ["Ta", 0.0562, 0.4189, 0.4452], ["O", 0.4881, 0.7988, 0.7282], ["O", 0.2003, 0.59, 0.702], ["Ta", 0.2442, 0.2231, 0.3005], ["Ta", 0.7497, 0.282, 0.6294], ["O", 0.6805, 0.6563, 0.4364], ["O", 0.3573, 0.7923, 0.4268], ["O", 0.0597, 0.0602, 0.6896], ["O", 0.0402, 0.4671, 0.8376], ["Ta", 0.6895, 0.1011, 0.5255], ["Ta", 0.0873, 0.4052, 0.2749], ["O", 0.035, 0.7102, 0.8538], ["O", 0.3025, 0.413, 0.7327], ["O", 0.2863, 0.0559, 0.6488], ["O", 0.728, 0.4542, 0.834], ["O", 0.5997, 0.5481, 0.5458], ["O", 0.5283, 0.2029, 0.8084], ["O", 0.8236, 0.1133, 0.8719], ["Ta", 0.3138, 0.6685, 0.3665], ["Ta", 0.139, 0.9514, 0.7135], ["O", 0.4794, 0.6349, 0.6706], ["O", 0.8325, 0.3184, 0.5659], ["Ta", 0.5563, 0.6011, 0.6084], ["O", 0.9014, 0.4316, 0.4777], ["Ta", 0.5658, 0.8431, 0.6651], ["La", 0.803, 0.2749, 0.8276], ["La", 0.6161, 0.812, 0.438], ["O", 0.2773, 0.8821, 0.5005], ["O", 0.3141, 0.8515, 0.6026], ["O", 0.649, 0.5829, 0.7734], ["O", 0.4802, 0.671, 0.3757], ["La", 0.7525, 0.572, 0.6985], ["O", 0.6969, 0.1015, 0.3983], ["O", 0.9836, 0.5106, 0.2842], ["O", 0.7497, 0.9264, 0.6734], ["O", 0.5729, 0.3551, 0.7306], ["O", 0.0376, 0.243, 0.4431], ["O", 0.7286, 0.5909, 0.3353], ["O", 0.0759, 0.9028, 0.7745], ["O", 0.9499, 0.2529, 0.2998], ["O", 0.9001, 0.8937, 0.875], ["O", 0.8675, 0.9312, 0.4126], ["O", 0.4016, 0.3432, 0.3284], ["O", 0.9903, 0.2316, 0.7953], ["O", 0.3084, 0.6069, 0.79], ["O", 0.0304, 0.7995, 0.3267], ["O", 0.7019, 0.3936, 0.4007], ["O", 0.1216, 0.155, 0.8536], ["La", 0.5372, 0.4857, 0.3863], ["O", 0.3082, 0.1655, 0.9057], ["O", 0.9724, 0.7101, 0.4416], ["O", 0.2232, 0.8418, 0.71], ["O", 0.0873, 0.0555, 0.482], ["O", 0.0082, 0.8161, 0.6647], ["O", 0.1361, 0.6109, 0.4873], ["O", 0.3305, 0.9119, 0.8051], ["O", 0.5115, 0.9718, 0.6637], ["O", 0.5643, 0.2169, 0.6466], ["Ta", 0.3503, 0.5968, 0.7272], ["O", 0.5776, 0.9276, 0.5057], ["O", 0.0447, 0.1263, 0.5742], ["Ta", 0.9276, 0.0481, 0.8445], ["La", 0.7672, 0.5624, 0.4886], ["Ta", 0.4261, 0.4696, 0.5125], ["O", 0.7379, 0.708, 0.6253], ["La", 0.3506, 0.7271, 0.5439], ["La", 0.3308, 0.118, 0.4842], ["Ta", 0.9858, 0.4863, 0.5414], ["O", 0.4961, 0.3858, 0.4696], ["O", 0.3036, 0.1058, 0.74], ["La", 0.9167, 0.5683, 0.3583], ["La", 0.9223, 0.1502, 0.373], ["O", 0.3648, 0.8174, 0.3281], ["Ta", 0.0613, 0.1955, 0.5154], ["O", 0.137, 0.5729, 0.5825], ["O", 0.926, 0.6326, 0.7494], ["O", 0.9205, 0.5999, 0.5525], ["O", 0.8567, 0.9515, 0.7879], ["O", 0.5444, 0.7808, 0.6001], ["La", 0.107, 0.682, 0.6485], ["Ta", 0.1875, 0.772, 0.449], ["O", 0.1923, 0.3199, 0.2579], ["La", 0.2614, 0.9396, 0.3437], ["La", 0.2851, 0.0775, 0.8241], ["La", 0.15, 0.7035, 0.784], ["La", 0.8895, 0.1133, 0.7284], ["La", 0.8515, 0.7243, 0.8152], ["O", 0.1725, 0.933, 0.4262], ["O", 0.2211, 0.5139, 0.4154], ["Ta", 0.6333, 0.2131, 0.4186], ["O", 0.2149, 0.5271, 0.3195], ["O", 0.2621, 0.2933, 0.5131], ["O", 0.0759, 0.3726, 0.517], ["O", 0.0663, 0.4407, 0.2099], ["O", 0.4028, 0.351, 0.823], ["Ta", 0.5722, 0.3939, 0.7971], ["O", 0.949, 0.3761, 0.391], ["O", 0.8421, 0.4613, 0.6492], ["O", 0.6277, 0.1978, 0.4854], ["O", 0.8715, 0.8151, 0.5033], ["O", 0.5376, 0.4543, 0.641], ["O", 0.6281, 0.0908, 0.5864], ["O", 0.8547, 0.1125, 0.514], ["H", 0.9896, 0.8389, 0.3075], ["H", 0.7454, 0.6741, 0.3213], ["H", 0.0916, 0.4125, 0.1817], ["H", 0.9625, 0.5361, 0.2544], ["H", 0.0356, 0.5319, 0.8586], ["H", 0.0546, 0.7484, 0.8851], ["H", 0.2256, 0.1689, 0.8958], ["H", 0.3808, 0.2567, 0.9097]]}, "definitions": "The barrier for holes is the channel's valence edge less the insulator's, and that for electrons is the insulator's conduction edge less the channel's. By our own rule, the glass's valence edge passes over one filled level for every 20 anions, which in oxides usually puts it 0.2 to 0.7 eV under the highest, and with nitrogen can put it further. Its conduction edge passes over up to as many empty levels that are spread over fewer than ten atoms.", "run_times": ["r²SCAN and HSE06 on the channel in our DFT code, 2 runs (3 to 12 atoms): 10 to 58 s each on 16 vCPUs (AMD EPYC).", "melt, quench and vibrations of the glass with PET-MAD, 6 runs (96 atoms): 707 to 2,110 s each on 4 vCPUs (AMD EPYC, Intel Xeon).", "r²SCAN relaxation of the glass in our DFT code, 6 runs (96 atoms): 249 to 568 s each on 16 vCPUs (AMD EPYC).", "levels of the glass in our DFT code, once with HSE06 and twice with dielectric-dependent PBE0, 6 runs (96 atoms): 239 to 573 s each on 16 vCPUs (AMD EPYC, Intel Xeon).", "melt and quench of the film with PET-MAD, 16 runs (126 atoms): 955 to 2,095 s each on 4 vCPUs (AMD EPYC, Intel Xeon).", "relaxation of the sheet on the film with PET-MAD and D3, 16 runs (162 atoms): 455 to 770 s each on 4 vCPUs (AMD EPYC).", "r²SCAN+rVV10 relaxation of the stack in our DFT code, 15 runs (162 atoms): 79 to 463 s each on 16 vCPUs (AMD EPYC, Intel Xeon).", "r²SCAN+rVV10 relaxation of the stack in our DFT code, with no result as it stopped with an error, 2 runs: 568 to 605 s each on 16 vCPUs (AMD EPYC)."]}